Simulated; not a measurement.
{"fragment": "Al(CH3)2Cl", "formula": "AlC2H6Cl", "covered_by": "Al*, 19 in the cell, or 16.4 a nm²", "face": "Al₃Sc(111)", "about": "Part of a network of reactions for the thermal atomic layer deposition of Al3Sc on itself. The slab was cut from the crystal at rev-vdW-DF2's lattice (a = 4.094 Å), and is 7.3 Å thick, with its lowest 50% of atoms held and Al and Sc outermost. In rev-vdW-DF2 it had the lowest surface energy of 9 endings of 5 low-index faces that aren't polar, each in its smallest cell, at chemical potentials midway between those of the film's equilibria with its two neighbouring solids. In rev-vdW-DF2's tests of this slab with Cl, CO and an adatom, a finer k-mesh than the energies' moved an energy of adsorption by up to 0.03 eV (2.3%), a wider cell (where the site was the same) by 0.04 eV (2.8%), and more held layers by 0.11 eV (7.6%), where the percentages are of those energies' mean size.", "method": "Plane-wave PAW DFT in our DFT code. rev-vdW-DF2 made the structures and vibrations, from starts that learned potentials proposed, and r²SCAN+rVV10, optB88-vdW and RPBE are single points on those structures. optB88-vdW is close kin to rev-vdW-DF2, so their agreement shows little. RPBE has no dispersion, so it binds large fragments too weakly, to the slab and to each other. A star marks what is adsorbed. Energies are electronic, with no zero-point energy unless they say so. PET-MAD ran with D3 dispersion. The slab is Al48Sc16, with its lowest 32 atoms held, in a cell of 1.16 nm² by 27.5 Å, with a dipole correction. Its k-mesh is 2×2 shifted for structures and 3×3 shifted for energies, which are extrapolated from a Gaussian smearing of 0.2 eV. Each energy had a search for lower electronic states. rev-vdW-DF2's also tested for a magnet, and the other methods have spin only where it found one. In a bond or a structure the slab's atoms are marked (s) and the layer's (l), and z is from the slab's highest atom under the layer alone. Atoms count as bonded within 1.22 times the sum of their covalent radii plus 0.1 Å, and hollows of different stacking aren't told apart. Wavenumbers are with the slab held still, so by the reduced mass the stretch of a bond to one of its atoms is too low, by up to about half where that atom is much the lighter. The layer is held still too, so the stretch of a heavy atom's bond to one of its light atoms can be several times too low. The layer serves as the surface. Its atoms stay near their places in the lowest arrangement found in which all touch the slab, and none of the slab's moves by over about 1.8 Å. Each energy is taken against that layer alone. Whatever the equation names is added to the whole layer. Whether such a layer would form, or last at a process's temperature, isn't tested here.", "the_layer_alone_in_rev-vdW-DF2": {"copies_by_their_bonds": {"Al to 2 Al and 1 Sc": 5, "Al to 1 Al": 5, "Al to 1 Al and 1 Sc": 4, "Al to 1 Sc": 2, "Al to 3 Al": 2, "Al to 2 Al": 1}, "contacts_of_bonding_length_between_copies": {"Al–Al": 57}}, "known_errors": ["Against 9 binding energies of H, O and small molecules on Ru, Rh and Ir, derived from measurements, the mean absolute error was 0.33 eV (29% of the mean size) in rev-vdW-DF2, 0.49 (43%) in r²SCAN+rVV10, 0.33 (29%) in optB88-vdW and 0.29 (25%) in RPBE. In rev-vdW-DF2, all of them were too strong. RPBE's error is mostly that of NH₃ and two alkanes, which it binds too weakly or not at all. In rev-vdW-DF2, 7 differences between them of over 0.2 eV (0.61 on average) were 25% off, and 100% had the right sign. So rev-vdW-DF2 missed our pass mark (0.2 eV and 25%, with differences under 50% off and 85% right in sign). Trends between faces are barely tested. No measured case had a halogen, a precursor or a large ligand, or was on Mo or a compound.", "In all 26 whole reactions that were checked against tabulated enthalpies (of metal halides, carbonyls and RuO₄), all four methods put the way from the gaseous precursor to the film too far uphill, by a mean 1.6 to 1.9 eV a molecule (47% to 57% of the mean size). Their spread doesn't show this error, and how it's shared among the steps is unknown.", "That check is of clean faces. Among spectators only two values were checked, water's binding among O on Ru and CO's barrier to burning among O on Rh (with 0.44 of a layer, against the measured 0.5), and the mean absolute error was 0.18 eV (20% of the mean size) in rev-vdW-DF2, 0.33 (37%) in r²SCAN+rVV10, 0.18 (21%) in optB88-vdW and 0.27 (30%) in RPBE. These are too few for a pass.", "A lower arrangement may exist. A fragment that is no step's reactant has seldom had such a start.", "Of 161 random states and tops on covered faces, a search twice as long from another seed found one lower by over 0.1 eV for 29 (18%), by 1.12 eV at most, and only a higher one for 25. It found one for 1 of the 2 that had none.", "In 14 random cases with no spin in the narrower cells, VASP's r²SCAN+rVV10 gave the saddles' heights over their two ends within 0.008 eV of this program's on average (1.0% of their mean size), and 0.04 eV at worst."], "search": "The learned potential PET-MAD relaxed 112 starts, and then 64 changes to the lowest. The starts brought the free molecule down onto the layer, and as that could bond its centre to the surface, 48 more were docked. Another learned potential relaxed the lowest again, with more starts. DFT relaxed 5 of the proposed structures.", "reaction": "Al(CH3)2Cl(g) → Al(CH3)2Cl*", "its_energy_eV": {"covered": {"rev-vdW-DF2": -1.41, "r²SCAN+rVV10": -1.38, "optB88-vdW": -1.53, "RPBE": -0.81, "range": "0.72 eV, 56% of their mean size (0.15 eV without RPBE)", "signs": "agree"}, "clean": {"rev-vdW-DF2": -1.43, "r²SCAN+rVV10": -1.5, "optB88-vdW": -1.48, "RPBE": -0.59}}, "rise_from_the_clean_face_eV": {"rev-vdW-DF2": 0.02, "r²SCAN+rVV10": 0.12, "optB88-vdW": -0.05, "RPBE": -0.22, "range": "0.34 eV, 332% of their mean size (0.17 eV without RPBE)", "signs": "differ"}, "in_rev-vdW-DF2": {"bonded": "Al to 1 Al; Cl to 1 Al", "bonded_on_the_clean_face": "Al to 2 Al and 1 Sc; Cl to 1 Sc", "bonds_to_the_slab_Å": {"Al1–Al(l)": [2.67], "Cl10–Al(l)": [2.28]}, "own_bonds_Å": {"Al1–C2": 1.97, "Al1–C6": 1.97, "Al1–Cl10": 2.43}, "bader_charge_e": -0.28, "bader_charges_e": {"Al1": 2.06, "C2": -0.71, "C6": -0.7, "Cl10": -0.87}, "work_function_eV": {"the_layer_alone": 4.2, "with_it": 4.44}, "structure_Å": "Al1 0.00 0.00 5.97; C2 0.81 1.76 6.30; H3 1.28 1.80 7.30; H4 0.04 2.56 6.27; H5 1.58 2.02 5.56; C6 -1.17 -0.95 7.23; H7 -2.13 -0.42 7.35; H8 -0.70 -1.03 8.22; H9 -1.41 -1.97 6.88; Cl10 1.92 -1.47 5.77; Al(l) -0.86 -0.24 3.45; Al(l) 1.76 -1.40 3.49"}, "notes": ["Al(CH3)2Cl* is bound differently on the clean face (Al to 2 Al and 1 Sc; Cl to 1 Sc), so the two faces' values are of unlike states."], "doubts": ["Some of these results are doubtful; see the notes after them."], "notes_on_the_results": {"doubts": ["Al(CH3)2Cl* moves distant atoms of the slab or the layer by up to 1.41 Å, so its energy may include a change of the face itself.", "In rev-vdW-DF2 2 of 5 starts of Al(CH3)2Cl* didn't stay as they were. The lowest of those left the surface or changed its bonds, 0.06 eV above the given state.", "In rev-vdW-DF2 2 of 5 starts of Al(CH3)2Cl* on the clean face didn't stay as they were. The lowest of those became Al(CH3)2* + Cl*, 0.12 eV below the given state, which may be short-lived."]}, "run_times": ["a search for a fragment's layers with the learned potential PET-MAD (84 atoms): 1,716 s on 16 vCPUs (AMD EPYC).", "anneals by molecular dynamics, and relaxations with a learned potential, and not DFT (83 atoms): 96 s on one shared H100.", "relaxations with a learned potential, and not DFT, 2 runs (83 to 93 atoms): 1 to 28 s each on one shared H100.", "rev-vdW-DF2 relaxation of a slab in our DFT code, 10 runs (83 to 93 atoms): 60 to 328 s each on 16 vCPUs (AMD EPYC, Intel Xeon).", "rev-vdW-DF2 single point on a slab in our DFT code, with a search for lower electronic states, 4 runs (83 to 93 atoms): 43 to 574 s each on 16 vCPUs (AMD EPYC, Intel Xeon).", "a search for a fragment's poses with the learned potential PET-MAD (93 atoms): 1,122 s on 16 vCPUs (AMD EPYC).", "r²SCAN+rVV10 single point on a slab in our DFT code, with a search for lower electronic states, 2 runs (83 to 93 atoms): 122 to 147 s each on 16 vCPUs (Intel Xeon).", "optB88-vdW single point on a slab in our DFT code, with a search for lower electronic states, 2 runs (83 to 93 atoms): 36 to 40 s each on 16 vCPUs (AMD EPYC).", "RPBE single point on a slab in our DFT code, with a search for lower electronic states, 2 runs (83 to 93 atoms): 25 to 32 s each on 16 vCPUs (AMD EPYC).", "rev-vdW-DF2 force constants of an adsorbate by finite differences in our DFT code, 2 runs (93 atoms): 310 to 445 s each on 16 vCPUs (Intel Xeon)."]}